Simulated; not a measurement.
{"formula": "Fe2RhO6", "space_group": "P4_2/mnm", "property": "relaxed structure and formation energy", "method": {"name": "r²SCAN+U (U = 2.5 eV on Fe)", "program": "dft", "known_error": "On oxides and halides with a U in our tests, it missed measured formation enthalpies by 0.03 eV per atom and volumes by 1% on average. Its competing phases and elements may have used any of our builds. Put on one zero, their energies agreed within 0.13 meV per atom in nine of ten, but about one magnetic run in fifty ended in another state."}, "notes": ["A learned potential took the relaxation's first steps, and DFT finished it. No distortion of lower symmetry was looked for, except any that an order of spins or orbitals brings, so the crystal may be unstable against one.", "The hull is built from a list of measured and predicted phases of these elements, in the same method. Most of those were relaxed by a learned potential and then loosely by DFT, which in a few left the potential's cell as it was.", "The energies of the metals with a U, and of O₂, F₂ and Cl₂, each have a shift that is fitted to measured formation enthalpies.", "The states at the Fermi level are averaged over about 0.1 eV.", "A label such as O1 counts that element's sites, in the structure's order.", "The formation energy is relative to Fe's fitted energy, fcc Rh and O₂'s fitted energy.", "Our list of phases has no other structure of this formula, so none was compared.", "The calculation leaves out spin–orbit coupling, which is strong on Rh, and can change or remove the moments, and with them the order and any gap.", "r²SCAN+U can choose the wrong magnetic order, or give one to a crystal that really has none."], "caution": "Some of these results are doubtful; see the notes after them.", "structure": {"cell": {"a": 4.478, "c": 9.114}, "sites": [["Fe", "4e", 0, 0, 0.3342], ["Rh", "2a", 0, 0, 0], ["O", "4f", 0.2998, 0.2998, 0], ["O", "8j", 0.3041, 0.3041, 0.3328]], "relaxed_in": "r²SCAN+U (U = 2.5 eV on Fe)", "before_relaxation": {"source": "a calculated one from the Alexandria database", "space_group": "P4_2/mnm", "cell": {"a": 4.572, "c": 9.23}, "sites": [["Fe", "4e", 0, 0, 0.3345], ["Rh", "2a", 0, 0, 0], ["O", "4f", 0.2989, 0.2989, 0], ["O", "8j", 0.3049, 0.3049, 0.3345]]}}, "values": {"formation_energy_eV_per_atom": -1.189, "energy_above_hull_meV_per_atom": 108, "band_gap_eV": 0.0, "states_at_fermi_level_per_eV_per_atom": 0.19, "unenhanced_sommerfeld_coefficient_mJ_per_K2_per_mol_of_atoms": 0.46, "density_g_per_cm3": 5.64, "volume_Å3_per_atom": 10.16, "magnetic_order": "ferrimagnetic", "kind_of_order_is_decided_in_this_method": true, "net_moment_μB_per_formula_unit": 7.0, "dimensions_of_bonding": 3, "is_polar": false, "nearest_neighbours_Å": {"Rh–O": 1.9, "Fe–O": 1.93}, "neighbours": {"Fe": "6 O (2 at 1.93, 2 at 1.96 and 2 at 1.97 Å) [FeO₆ octahedron, angles 78 to 101°]", "Rh": "6 O (2 at 1.90 and 4 at 1.97 Å) [RhO₆ octahedron, angles 78 to 102°]", "O1": "1 Rh at 1.90 Å and 2 Fe at 1.97 Å", "O2": "2 Fe at 1.93 and 1.96 Å and 1 Rh at 1.97 Å"}, "shortest_distances_of_other_pairs_Å": {"Fe–Fe": 3.02, "Fe–Rh": 3.05}, "lowest_mixture_of_other_formulas": [{"formula": "Fe2O3", "space_group": "R-3c", "share_of_atoms": 0.556, "formation_energy_eV_per_atom": -1.703, "structure_is_from": "the Materials Project"}, {"formula": "RhO2", "space_group": "P4_2/mnm", "share_of_atoms": 0.333, "formation_energy_eV_per_atom": -1.055, "structure_is_from": "the Materials Project"}, {"formula": "O2", "share_of_atoms": 0.111}], "energy_above_that_mixture_meV_per_atom": 108}, "notes_on_the_results": {"notes": ["Through its 6 O, Fe shares edges with 1 Fe and 1 Rh, and corners with 4 Fe (Fe–O–Fe 130°) and 4 Rh. Through its 6 O, Rh shares edges with 2 Fe, and corners with 8 Fe.", "Occupations of the d shells' natural orbitals, out of 1 for each spin, with U = 2.5 eV on Fe: Fe, majority 0.99 × 3, 0.95, 0.89 and minority 0.29, 0.28, 0.16, 0.13, 0.06.", "The electrons with a U may settle in several states, and this is the lowest that a search found in this cell.", "It has no gap, as the valence and conduction bands overlap, by at least 0.43 eV.", "The crystal comes out as a metal with its U, which suits insulators: a U favours moments, and an order of charges or orbitals that would open a gap can be missed."]}, "run_times": {"relaxation_and_ground_state": ["The learned potential PET-OMat, first guess at the structure, which DFT may not use (18 atoms): 6 s on 4 vCPUs (AMD EPYC).", "r²SCAN+U single point (18 atoms, 75 k-points, spin-polarised): 3.0 min on 4 vCPUs (AMD EPYC).", "r²SCAN+U search for the lowest filling of the orbitals, 3 runs (18 atoms, spin-polarised, light settings): from 12 s to 15 s (both of those: 16 k-points) on 4 vCPUs (AMD EPYC), summing to 40 s.", "r²SCAN+U single point, 13 runs (18 atoms): from 5 s (32 k-points, spin-polarised, light settings) to 30 s (100 k-points, spin-polarised, light settings) on 4 vCPUs (AMD EPYC), summing to 3.4 min.", "r²SCAN+U single point, 14 runs (spin-polarised): from 9 s (36 atoms, 75 k-points, light settings) to 79 s (36 atoms, 256 k-points) on 16 vCPUs (AMD EPYC), summing to 5.9 min.", "r²SCAN+U relaxation, 5 runs (spin-polarised): from 17 s (18 atoms, 216 k-points, 6 steps) to 74 s (36 atoms, 108 k-points, 8 steps) on 16 vCPUs (AMD EPYC), summing to 3.1 min.", "r²SCAN+U single point with band energies, 5 runs (18 atoms, 512 k-points, spin-polarised): from 15 s (bands at 15 k-points) to 37 s (bands at 369 k-points) on 16 vCPUs (AMD EPYC), summing to 1.9 min.", "Together these used 3.4 vCPU-hours."]}}